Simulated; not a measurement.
{"formula": "C15H19NO2S", "space_group": "P-1", "property": "spin–orbit splittings at the band edges", "method": {"name": "r²SCAN with spin–orbit coupling", "program": "dft", "known_error": "In our tests on 11 semiconductors with no atom heavier than tellurium, r²SCAN's split-off energies were typically 5% under the measured ones (in Carrier and Wei, arXiv:cond-mat/0403409), while its gaps are usually too narrow, and its spin splittings have had only one test against measurement (Sakano et al., arXiv:1205.3005)."}, "notes": ["The bands, and so the gap, were made self-consistent with spin–orbit coupling, with no atom moved.", "The crystal has an inversion, which with time reversal keeps every level twofold, so no band's spins are split.", "Coordinates of k are in the reciprocal axes of the conventional cell."], "caution": "The crystal's structure or ground state is in some doubt; see the notes after the results.", "values": {"r²SCAN_gap_without_the_coupling_eV": 1.6, "r²SCAN_gap_with_the_coupling_eV": 1.6, "valence_top_at": "zone-boundary point k = (0, 0.5, 0)", "conduction_bottom_at": "zone-boundary point k = (0.5, 0.5, 0.5)", "valence_spin_splitting_meV": 0, "valence_spin_splitting_coefficient_α_eV_Å": 0, "conduction_spin_splitting_meV": 0, "conduction_spin_splitting_coefficient_α_eV_Å": 0}, "structure": {"cell": {"a": 7.099, "b": 9.287, "c": 11.236, "alpha": 78.36, "beta": 85.03, "gamma": 69.84}, "sites": [["C", "2i", 0.0208, 0.1928, 0.016], ["C", "2i", 0.0319, 0.1761, 0.1419], ["C", "2i", 0.083, 0.7002, 0.8024], ["C", "2i", 0.1018, 0.67, 0.0534], ["C", "2i", 0.0926, 0.6346, 0.4349], ["C", "2i", 0.1639, 0.0272, 0.216], ["C", "2i", 0.2038, 0.5646, 0.8733], ["C", "2i", 0.196, 0.7449, 0.3653], ["C", "2i", 0.2163, 0.5461, 0.9985], ["C", "2i", 0.2895, 0.0521, 0.3106], ["C", "2i", 0.322, 0.788, 0.4458], ["C", "2i", 0.3928, 0.2833, 0.2965], ["C", "2i", 0.405, 0.158, 0.2515], ["C", "2i", 0.4315, 0.8949, 0.3755], ["C", "2i", 0.4686, 0.8849, 0.8581], ["H", "2i", -0.0097, 0.6881, 0.5046], ["H", "2i", 0.0055, 0.6025, 0.3756], ["H", "2i", 0.0813, 0.7075, 0.7052], ["H", "2i", 0.1061, 0.6608, 0.1509], ["H", "2i", 0.1089, 0.0973, 0.971], ["H", "2i", 0.204, 0.5286, 0.481], ["H", "2i", 0.1864, 0.1076, 0.3794], ["H", "2i", 0.2264, 0.8428, 0.5176], ["H", "2i", 0.2649, 0.956, 0.1546], ["H", "2i", 0.2929, 0.6922, 0.2931], ["H", "2i", 0.31, 0.4373, 0.0505], ["H", "2i", 0.2983, 0.3134, 0.3751], ["H", "2i", 0.37, 1.0065, 0.8397], ["H", "2i", 0.3765, 0.811, 0.8874], ["H", "2i", 0.4325, 0.6794, 0.4904], ["H", "2i", 0.4377, 0.1279, 0.0654], ["H", "2i", 0.48, 0.3577, 0.2579], ["H", "2i", 0.4659, 0.1651, 0.6911], ["H", "2i", 0.4764, 0.0821, 0.5623], ["O", "2i", 0.3028, 0.4523, 0.7026], ["O", "2i", 0.4335, 0.3177, 0.8746], ["N", "2i", 0.3211, 0.4359, 0.8128], ["S", "2i", 0.0014, 0.9182, 0.2903]], "relaxed_in": "r²SCAN+rVV10", "starting_structure": "a measured one from the Crystallography Open Database"}, "ground_state": {"method": "r²SCAN+rVV10", "program": "dft", "energy_above_hull_meV_per_atom": 229, "magnetic_order": "none"}, "notes_on_the_results": {"notes": ["Without the coupling, neither edge is a threefold level that lies clear of the other bands, so no split-off energy is given.", "The remaining notes are on the crystal's structure and ground state.", "Its volume ends 9% smaller than in the measured structure from which it began. The calculation leaves out thermal and zero-point expansion.", "In our tests on crystals of molecules, so narrow a gap in r²SCAN+rVV10 was typically 25 to 40% narrower than HSE06's, which may itself be too narrow."]}, "run_times": {"this_property": ["r²SCAN single point, 2 runs (76 atoms): 14 s (18 k-points) and 16 s (72 k-points) on 16 vCPUs.", "r²SCAN single point with band energies, 2 runs (76 atoms, 18 k-points): 14 s (bands at 64 k-points) and 68 s (bands at 76 k-points) on 16 vCPUs.", "r²SCAN+SOC single point with band energies (76 atoms, 18 k-points, with a search for the band edges over many further k-points): 37 s on 16 vCPUs (Intel Xeon).", "Together these used 40 vCPU-minutes."]}}